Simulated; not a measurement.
{"formula": "Zr4ZnSnC2", "space_group": "P-6m2", "property": "electric field gradients and quadrupole couplings", "method": {"name": "r²SCAN", "program": "dft", "known_error": "In our tests on 74 crystals, 83 quadrupole couplings of various elements lay typically 10% from the measured ones, and within 25% four times in five, though small ones can be far off."}, "notes": ["The gradients are for atoms at rest. Vzz is the tensor's principal value of largest size. A coupling is the size of eQVzz/h, for the isotope's tabulated quadrupole moment Q (Stone, IAEA, INDC(NDS)-0833, 2021). A site's number counts its element's sites in the structure's order.", "Spin–orbit coupling is left out, which can move the gradients at and beside Sn. In our tests it moved some heavy elements' by next to nothing, and Bi's in Bi₂Se₃ by over half.", "At Zr1, Zr2, Sn and C, a coarser mesh of k-points may change the gradient by up to a quarter, or by 0.04 × 10²¹ V/m² where it is small."], "values": {"sites": {"Zr1": {"Vzz_1e21_V_per_m2": 3.66, "asymmetry": 0.0, "isotope": "91Zr", "quadrupole_coupling_size_MHz": 15.6, "highest_NQR_line_MHz": 4.67}, "Zr2": {"Vzz_1e21_V_per_m2": 4.64, "asymmetry": 0.0, "isotope": "91Zr", "quadrupole_coupling_size_MHz": 19.8, "highest_NQR_line_MHz": 5.93}, "Zn": {"Vzz_1e21_V_per_m2": -11.6, "asymmetry": 0.0, "Vzz_axis": "along c", "isotope": "67Zn", "quadrupole_coupling_size_MHz": 34.2, "highest_NQR_line_MHz": 10.2}, "Sn": {"Vzz_1e21_V_per_m2": -32.3, "asymmetry": 0.0}, "C": {"Vzz_1e21_V_per_m2": 0.13, "asymmetry": 0.0}}}, "structure": {"cell": {"a": 3.35, "c": 14.474}, "sites": [["Zr", "2g", 0, 0, 0.3316], ["Zr", "2h", "1/3", "2/3", 0.1579], ["Zn", "1a", 0, 0, 0], ["Sn", "1d", "1/3", "2/3", 0.5], ["C", "2i", "2/3", "1/3", 0.2449]], "relaxed_in": "r²SCAN", "starting_structure": "a calculated one from the Open Quantum Materials Database"}, "ground_state": {"method": "r²SCAN", "program": "dft", "energy_above_hull_meV_per_atom": 69, "magnetic_order": "none"}, "run_times": {"this_property": ["r²SCAN single point with electric field gradients (8 atoms, 3,456 k-points): 17 s on 16 vCPUs (AMD EPYC).", "r²SCAN single point with electric field gradients (8 atoms, 1,805 k-points): 33 s on 4 vCPUs (Intel Xeon).", "Together these used 6.7 vCPU-minutes."]}}